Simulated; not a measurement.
{"formula": "ZnO", "space_group": "P6_3mc", "property": "barrier to an ion's migration", "of": {"ion": "Zn", "charge": 2, "mechanism": "interstitial", "path": "the easiest"}, "method": {"name": "r²SCAN in a supercell, on paths from nudged elastic bands in the learned potential PET-MAD", "program": "The DFT code, with UPET 0.3.1 and ASE 3.30 for the paths", "known_error": "For insulators' own interstitials we have compared only four barriers with measurements, and plain r²SCAN was 0.2 to 0.4 eV too low for F in three fluorites, and 0.06 for Ag in AgBr."}, "notes": ["The barrier is the least energy, above the lowest form of one isolated interstitial, at which the hops that were found join into an endless path. The energy to make the interstitial, its binding to other defects, and zero-point motion are left out.", "The supercell has 72 atoms and repeats every 9.7 Å, with the crystal's lattice held. The interstitial is made by adding Zn²⁺, against a uniform background charge, so no polaron goes with it.", "The potential's own values and the hops' lengths come from structures that the learned potential PET-MAD relaxed and DFT didn't. The potential was trained on r²SCAN, and has no notion of charge.", "The limiting hop is that of DFT's path, and needn't be the one that sets the potential's own barrier.", "Fixed settings of the search for hops, unless a run says otherwise: BFGS relaxes the defect's forms to 0.015 eV/Å or for 150 steps, whichever comes first. A band starts with 5 to 9 images between its ends, and has springs of 1 eV/Å² and the improved tangent. FIRE moves it to 0.3 eV/Å or for 25 steps, and then, with its top image climbing and looser limits for the others, to 0.04 eV/Å or for 80 steps. A band that passes a resting place is split there. A top image that hasn't settled is then moved on its own, by BFGS. A hop is given up if its ends relax to other places, if over 0.12 eV/Å is left on its top image, or if an atom jumps over 2.2 Å between images. In a larger cell BFGS relaxes each form and saddle to 0.01 eV/Å or for 110 steps, with a saddle kept from moving along its band. Any band still running 120 minutes into the search is stopped, and so is any relaxation at 180 minutes.", "Fixed settings of DFT's correction of a hop: it takes up to 10 quasi-Newton steps, which start from the potential's force constants and move no atom over 0.2 Å. They end once the next is predicted to change the energy by under 0.02 eV, or 0.06 after the last that is allowed, and that change is added. A saddle whose first forces reach 0.15 eV/Å (rms) is also tested by a step off it.", "The remaining notes are on the crystal's structure and ground state.", "The gap of an oxide of Zn, Cd, In or tetravalent Sn in r²SCAN is often half the real one."], "caution": "Some of these results are doubtful; see the notes after them.", "values": {"barrier_eV": 0.33, "path_crosses_the_crystal": "in the ab plane", "hops_calculated_in_DFT": [{"between": "form A and form B", "atoms_move_by_Å": [2.37, 2.18, 0.89], "saddle_above_the_lowest_form_eV": 0.33}, {"between": "form A and form B", "atoms_move_by_Å": [2.89, 0.89], "saddle_above_the_lowest_form_eV": 0.36}, {"between": "form B and form B", "length_Å": 2.52, "direction": "along a", "saddle_above_the_lowest_form_eV": 0.36}, {"between": "form B and form B", "atoms_move_by_Å": [1.83, 1.74, 0.89], "saddle_above_the_lowest_form_eV": 0.36}, {"between": "form A and form B", "atoms_move_by_Å": [2.37, 2.31, 0.89], "saddle_above_the_lowest_form_eV": 0.37}, {"between": "form A and form B", "atoms_move_by_Å": [1.87, 1.74], "saddle_above_the_lowest_form_eV": 0.38}, {"between": "form A and form B", "atoms_move_by_Å": [2.82, 2.18, 0.89], "saddle_above_the_lowest_form_eV": 0.39}, {"between": "form B and form B", "atoms_move_by_Å": [1.76, 1.74, 0.89], "saddle_above_the_lowest_form_eV": 0.39}, {"between": "form B and form B", "atoms_move_by_Å": [2.33, 1.74, 0.89], "saddle_above_the_lowest_form_eV": 0.4}, {"between": "form A and form A", "atoms_move_by_Å": [2.37, 2.19], "saddle_above_the_lowest_form_eV": 0.41}, {"between": "form B and form B", "atoms_move_by_Å": [2.31, 2.31, 0.89, 0.89], "saddle_above_the_lowest_form_eV": 0.77}], "energy_above_the_lowest_form_eV": {"form B": 0.0, "form A": 0.0}, "neighbours_of_the_ion_that_moves_farthest": {"at_the_limiting_saddle": "3 O at 1.86 to 1.96 Å and 3 Zn at 2.46 to 2.65 Å", "nearest_other_atom_there": "O at 2.64 Å", "nearest_O_there_had_they_not_moved": "1.73 to 2.03 Å", "nearest_O_when_it_is_on_its_lattice_site": "4 at 1.97 Å"}, "by_the_learned_potential_alone": {"barrier_without_size_correction_eV": 0.41, "energies_along_the_limiting_hop_without_size_correction_eV": [0.0, 0.08, 0.1, 0.33, 0.43, 0.28, 0.04], "limiting_hop_bows_by_Å": 0.5}}, "structure": {"cell": {"a": 3.236, "c": 5.21}, "sites": [["Zn", "2b", "1/3", "2/3", 0], ["O", "2b", "1/3", "2/3", 0.3798]], "relaxed_in": "r²SCAN", "starting_structure": "a measured one from the Crystallography Open Database"}, "ground_state": {"method": "r²SCAN", "program": "dft", "energy_above_hull_meV_per_atom": 0, "magnetic_order": "none"}, "notes_on_the_results": {"notes": ["As the potential relaxes it in this supercell, without DFT, the interstitial can rest in several forms. Form A is at (0.00, 0.00, 0.22), with 3 O at 1.99 Å and 6 Zn at 2.42 to 2.60 Å. Form B, which is 0.03 eV higher, is a pair of Zn atoms 2.45 Å apart, in place of one on a site of Zn.", "The path that was followed crosses the crystal in the ab plane. With other hops, which only the potential followed here and puts no higher than the limiting one, a path crosses the crystal in all three directions.", "The barrier isn't corrected for the strain between the defect and its periodic copies, which is often worth 0.1 eV. The potential's correction, from a cell of 216 atoms (14.2 Å), wasn't applied, since its energies, on structures that it relaxed and DFT didn't, shift there against each other by up to 0.30 eV, which is more than strain would explain, so the cell's size may matter more than usual. By a sum over point charges, the charge's interaction with its copies makes the barrier too high by about 0.5 eV divided by the static permittivity, which wasn't calculated.", "On the potential's interstitial and saddle, r²SCAN found forces of 0.10 eV/Å (rms). Relaxing them in r²SCAN moved atoms by up to 0.16 Å. That took 1 step for the interstitial and 1 step for the saddle.", "Joining hops into one network in all three directions takes 0.41 eV with a size correction, by a calculation that rests partly on structures which only the potential relaxed.", "In the supercell the potential has 0.44 eV for the saddle that limits its own easiest path, and on the same structures, with no atom moved, a second potential, PET-OMat, has 0.50 eV.", "The search follows a limited number of forms and hops, and can miss a lower path. Of 38 candidate hops, 27 were followed to a saddle, and 8 of those proved to be several hops in a row."]}, "run_times": {"this_property": ["The learned potential PET-MAD, relaxations and nudged elastic bands for an interstitial's hops (73 atoms, at least 27 paths, minima and saddles relaxed again with 217 atoms): 29 min on 16 vCPUs (AMD EPYC).", "The learned potential PET-MAD, finite-difference Hessian to precondition DFT's steps, 13 runs (73 atoms): 43 to 91 s each on 4 vCPUs, summing to 16 min.", "r²SCAN single point, 27 runs (73 atoms, 1 k-point, charged cell): 26 to 89 s each on 4 vCPUs, summing to 22 min.", "Together these used 10 vCPU-hours."]}}